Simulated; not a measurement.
{"formula": "AgZn2GaS4", "space_group": "I-42m", "property": "phonon spectrum", "method": {"name": "harmonic phonons by finite displacements in r²SCAN", "program": "The DFT code for the forces and phonopy 4.13 for the interpolation, with our own scripts for the force constants and sums", "known_error": "In our tests of r²SCAN on insulators without moments, the highest optical frequency at Γ, without any longitudinal shift, was typically 1.3% from the measured one (91 crystals) and the entropy at 298 K 1.2% (62), with nine in ten within about 6 and 4%, but one soft polar mode was 30% too low."}, "notes": ["The force constants are from frozen waves at 4 distinct wavevectors, on a superlattice that is at least 11 Å across.", "The LO–TO splitting is from Born charges and ε∞ found by perturbation theory with r²SCAN.", "The optical frequencies at Γ are without the shift of the longitudinal modes.", "The sums over the modes are given whether or not the crystal survives to each temperature, and leave out anharmonicity and thermal expansion.", "An instability between the calculated wavevectors could be missed, as could a weak one to a uniform strain.", "The Debye temperature is that of a Debye spectrum with the same mean frequency, and can lie far from the usual one, which rests on the sound waves.", "The dispersion's lines are in the reciprocal axes of the conventional cell, and run from Γ up to the wave that doubles the primitive cell. A point with * is interpolated, which is least sure for the lowest branches, and can make a real mode imaginary. At ζ = 0 the longitudinal modes have their shift for that direction.", "Wavevectors q are in the reciprocal axes of the conventional cell.", "The remaining notes are on the crystal's structure and ground state.", "r²SCAN puts Cu's and Ag's filled d levels too high, so such a compound's gap is typically 0.6 to 1.1 eV too narrow, and can close."], "values": {"has_imaginary_modes": false, "highest_frequency_cm-1": 387, "optical_frequencies_at_gamma_cm-1": [58, 58, 71, 95, 116, 116, 168, 168, 200, 239, 263, 263, 276, 287, 287, 292, 316, 347, 348, 348, 361], "highest_longitudinal_frequency_at_gamma_cm-1": 387, "frequencies_at_zone_boundary_cm-1": {"q = (1/2, 1/2, 0)": [48, 50, 53, 65, 69, 75, 97, 104, 150, 157, 170, 195, 248, 249, 257, 276, 276, 292, 305, 319, 348, 351, 354, 367], "q = (0, 0, 1)": [49, 49, 59, 74, 74, 85, 92, 92, 141, 143, 181, 181, 257, 261, 261, 287, 291, 295, 295, 314, 346, 346, 354, 381], "q = (1/2, 0, 1/2)": [49, 54, 60, 76, 86, 93, 104, 107, 135, 151, 168, 179, 241, 258, 264, 265, 288, 295, 317, 319, 348, 355, 360, 364]}, "dispersion_cm-1": {"(ζ, 0, 0)": {"ζ = 0": [0, 0, 0, 58, 58, 71, 95, 116, 116, 168, 170, 200, 239, 263, 268, 276, 287, 292, 316, 321, 347, 348, 361, 367], "ζ = 1/4*": [37, 39, 57, 63, 71, 79, 92, 113, 115, 164, 169, 195, 242, 261, 263, 271, 288, 292, 315, 325, 346, 352, 359, 366], "ζ = 1/2*": [48, 59, 59, 75, 88, 94, 102, 104, 127, 162, 162, 181, 242, 258, 265, 265, 287, 295, 311, 327, 348, 354, 360, 362], "ζ = 3/4*": [50, 54, 61, 79, 86, 87, 91, 98, 143, 151, 172, 178, 245, 258, 269, 274, 286, 297, 303, 320, 348, 352, 353, 374], "ζ = 1": [49, 49, 59, 74, 74, 85, 92, 92, 141, 143, 181, 181, 257, 261, 261, 287, 291, 295, 295, 314, 346, 346, 354, 381]}, "(ζ, ζ, 0)": {"ζ = 0": [0, 0, 0, 58, 58, 71, 95, 116, 116, 168, 170, 200, 239, 263, 268, 276, 287, 292, 316, 321, 347, 348, 361, 367], "ζ = 1/8*": [24, 31, 47, 59, 64, 75, 93, 115, 115, 166, 169, 198, 241, 260, 267, 273, 287, 291, 316, 323, 346, 349, 361, 368], "ζ = 1/4*": [41, 51, 57, 59, 83, 88, 101, 105, 111, 164, 166, 195, 247, 253, 266, 268, 285, 290, 313, 324, 345, 350, 360, 367], "ζ = 3/8*": [49, 53, 55, 62, 81, 83, 94, 106, 133, 162, 168, 195, 249, 250, 260, 272, 280, 291, 308, 322, 346, 351, 357, 367], "ζ = 1/2": [48, 50, 53, 65, 69, 75, 97, 104, 150, 157, 170, 195, 248, 249, 257, 276, 276, 292, 305, 319, 348, 351, 354, 367]}, "(0, 0, ζ)": {"ζ = 0": [0, 0, 0, 58, 58, 71, 95, 116, 116, 168, 168, 200, 263, 263, 276, 276, 287, 287, 292, 316, 347, 348, 348, 387], "ζ = 1/4*": [20, 20, 36, 60, 60, 72, 94, 112, 112, 170, 170, 196, 263, 263, 269, 282, 288, 288, 291, 316, 348, 348, 348, 386], "ζ = 1/2*": [37, 37, 58, 64, 64, 85, 91, 105, 105, 176, 176, 184, 262, 262, 263, 287, 289, 291, 291, 316, 347, 347, 351, 384], "ζ = 3/4*": [46, 46, 60, 70, 70, 87, 96, 96, 114, 165, 180, 180, 259, 261, 261, 287, 290, 294, 294, 315, 346, 346, 353, 382], "ζ = 1": [49, 49, 59, 74, 74, 85, 92, 92, 141, 143, 181, 181, 257, 261, 261, 287, 291, 295, 295, 314, 346, 346, 354, 381]}}, "density_of_states": {"bin_width_cm-1": 20, "percent_of_modes": [0, 1, 11, 8, 9, 6, 2, 3, 8, 3, 0, 0, 8, 9, 8, 6, 2, 12, 4, 0]}, "mean_frequency_cm-1": 204, "mean_frequency_by_element_cm-1": {"Ag": 77, "Zn": 142, "Ga": 185, "S": 272}, "debye_temperature_of_the_mean_frequency_K": 392, "widest_gap_cm-1": 39, "branch_groups": [{"branches": 12, "range_cm-1": [0, 200], "kinetic_energy_percent": {"Zn": 41, "Ag": 24, "Ga": 18, "S": 17}}, {"branches": 8, "range_cm-1": [239, 327], "kinetic_energy_percent": {"S": 84, "Zn": 12}}, {"branches": 4, "range_cm-1": [345, 387], "kinetic_energy_percent": {"S": 82, "Ga": 16}}], "zero_point_energy_meV_per_atom": 38.0, "vibrational_free_energy_meV_per_atom": {"50 K": 37, "100 K": 33, "200 K": 15, "298 K": -12, "600 K": -140, "1000 K": -367}, "vibrational_entropy_J_per_K_mol_atoms": {"50 K": 4.2, "100 K": 11.1, "200 K": 22.9, "298 K": 31.5, "600 K": 48.0, "1000 K": 60.6}, "isochoric_heat_capacity_J_per_K_mol_atoms": {"50 K": 6.9, "100 K": 13.4, "200 K": 20.3, "298 K": 22.6, "600 K": 24.3, "1000 K": 24.7}, "isochoric_specific_heat_at_298_K_J_per_g_K": 0.414, "mean_on_site_force_constant_N_per_m": {"Ag": 57, "Zn": 101, "Ga": 187, "S": 154}, "rms_displacement_along_one_axis_at_298_K_Å": {"Ag": 0.143, "Zn": 0.11, "Ga": 0.094, "S": 0.097}, "rms_displacement_along_one_axis_at_0_K_Å": {"Ag": 0.051, "Zn": 0.049, "Ga": 0.043, "S": 0.05}, "rms_displacement_by_axis_at_298_K_Å": {"Ag": {"c": 0.149, "perpendicular to c": 0.14}, "Zn": {"c": 0.112, "perpendicular to c": 0.109}, "Ga": {"c": 0.09, "perpendicular to c": 0.096}, "S": {"c": 0.099, "perpendicular to c": 0.096}}}, "structure": {"cell": {"a": 5.553, "c": 10.637}, "sites": [["Ag", "2a", 0, 0, 0], ["Zn", "4d", 0, 0.5, 0.25], ["Ga", "2b", 0, 0, 0.5], ["S", "8i", 0.2313, 0.2313, 0.3702]], "relaxed_in": "r²SCAN", "starting_structure": "a calculated one, made by putting other elements into a structure from the Materials Project or the Crystallography Open Database and relaxing it with the learned potential PET-OMat"}, "ground_state": {"method": "r²SCAN", "program": "dft", "energy_above_hull_meV_per_atom": 10, "magnetic_order": "none"}, "notes_on_the_results": {"notes": ["The zone's boundary is listed only where a wave doubles the cell. The softest mode there has 75% of its kinetic energy on Ag and 14% on S, and moves the atoms mostly perpendicular to c. Ag moves furthest."]}, "run_times": {"this_property": ["r²SCAN single point, 11 runs (8 atoms, 128 k-points): 14 to 24 s each on 4 vCPUs (AMD EPYC), summing to 3.8 min.", "r²SCAN single point, 24 runs (16 atoms, 64 k-points): 10 to 19 s each on 16 vCPUs (AMD EPYC), summing to 5.1 min.", "r²SCAN DFPT permittivity and Born charges with their ground state (8 atoms, 5×5×5 k-mesh, further k-points of its own for the field's response): 16 s on 16 vCPUs (AMD EPYC).", "phonopy, phonon spectrum and thermal properties from given force constants (8 atoms): 2 s on 4 vCPUs (AMD EPYC).", "phonopy, phonon density of states from given force constants (8 atoms): 2 s on 4 vCPUs (AMD EPYC).", "phonopy, phonon dispersion from given force constants (8 atoms): 1 s on 4 vCPUs (AMD EPYC).", "Together these used 1.7 vCPU-hours."]}}